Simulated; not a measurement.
{"formula": "Pb3O4", "space_group": "Pbam", "property": "electric field gradients and quadrupole couplings", "method": {"name": "r²SCAN", "program": "dft", "known_error": "In our tests on 74 crystals, 83 quadrupole couplings of various elements lay typically 10% from the measured ones, and within 25% four times in five, though small ones can be far off."}, "notes": ["The gradients are for atoms at rest. Vzz is the tensor's principal value of largest size. A coupling is the size of eQVzz/h, for the isotope's tabulated quadrupole moment Q (Stone, IAEA, INDC(NDS)-0833, 2021). A site's number counts its element's sites in the structure's order.", "Spin–orbit coupling is left out, which can move the gradients at and beside Pb. In our tests it moved some heavy elements' by next to nothing, and Bi's in Bi₂Se₃ by over half.", "We haven't compared a gradient at Pb1 and Pb2 with measurement, so the known error doesn't cover it.", "The remaining notes are on the crystal's structure and ground state.", "The gap in r²SCAN is typically 20 to 30% too narrow, by our tests."], "caution": "The crystal's structure or ground state is in some doubt; see the notes after the results.", "structure": {"cell": {"a": 6.952, "b": 9.948, "c": 3.449}, "sites": [["Pb", "2a", 0, 0, 0], ["Pb", "4h", 0.0071, 0.3099, 0.5], ["O", "4g", 0.1495, 0.1906, 0], ["O", "4h", 0.1559, 0.9078, 0.5]], "relaxed_in": "r²SCAN", "starting_structure": "a calculated one from the Materials Project"}, "values": {"sites": {"Pb1": {"Vzz_1e21_V_per_m2": 24.4, "asymmetry": 0.45}, "Pb2": {"Vzz_1e21_V_per_m2": -26.4, "asymmetry": 0.45}, "O1": {"Vzz_1e21_V_per_m2": 6.01, "asymmetry": 0.42, "Vzz_axis": "at 19° to its shortest bond (to Pb)", "isotope": "17O", "quadrupole_coupling_size_MHz": 3.72, "highest_NQR_line_MHz": 1.08}, "O2": {"Vzz_1e21_V_per_m2": -5.74, "asymmetry": 0.79, "Vzz_axis": "at 80° to its shortest bond (to Pb)", "isotope": "17O", "quadrupole_coupling_size_MHz": 3.55, "highest_NQR_line_MHz": 0.973}}}, "ground_state": {"method": "r²SCAN", "program": "dft", "energy_above_hull_meV_per_atom": 35, "magnetic_order": "none"}, "notes_on_the_results": {"notes": ["By Löwdin's projections, O1's p orbital along the axis of Vzz holds 1.54 electrons, and the two across it 1.70 each on average; O2's p orbital along the axis of Vzz holds 1.75 electrons, and the two across it 1.60 each on average. These counts move charge from anions to cations, so they compare only between sites with like neighbours, and to about 0.03 electron. So small an imbalance says little about the gradient.", "The remaining notes are on the crystal's structure and ground state.", "The crystal lies 35 meV per atom above another structure of this formula, a measured one (COD 9012124) in space group P4_2/mbc."]}, "run_times": {"this_property": ["r²SCAN single point with electric field gradients (14 atoms, 162 k-points): 8 s on 4 vCPUs (AMD EPYC).", "r²SCAN single point (14 atoms, 162 k-points): 11 s on 4 vCPUs (AMD EPYC).", "Together these used 76 vCPU-seconds."]}}